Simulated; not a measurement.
{"material": "amorphous AlLaO₃ on GaN", "family": "amorphous insulators on GaN and silicon carbide", "design": {"channel": "GaN", "host": "Al", "guest": "La", "share": 0.5, "nitrogen": 0}, "what": "one periodic stack of amorphous AlLaO₃ and GaN(0001), with two interfaces", "formula": "Al22Ga120La22H18N120O75", "method": "Quenched from the melt with the learned potential PET-MAD, and partly relaxed in r²SCAN with the channel's inner planes held. The barriers use this stack's line-up, HSE06 edges for the channel, and dielectric-dependent PBE0 edges for the vibrating glass. The channel is two mirrored halves, whose backs are capped with hydrogen and face each other across a gap.", "check_against_measurements": {"summary": "Barriers for holes were compared with 18 photoemission values from three groups, mostly of simple oxides on GaN. A change of insulator within one group's values was 0.63 eV off, against 1.03 eV for predicting no change, but among the metal oxides alone it was hardly better than predicting no change. Barriers for electrons failed the same check (1.6 eV off, no better than no change), and oxynitrides, the interface's own dipole and the other properties are unchecked.", "properties": {"barrier for holes": {"bar": "missed, with an error in a change of 0.63 eV, where 0.5 was allowed and predicting no change gives 1.03", "least_change_taken_as_resolved": "0.65 eV"}}, "failed": {"barrier for electrons": "an error in a change of 1.63 eV, against a bar of 0.50 and 1.60 for predicting no change"}}, "known_limit": "Against 12 measured cases on GaN and SiC, ten of this method's conduction edges were within about 0.8 eV, as often high as low. MgO's was about 3 eV too low, and that of an oxide of Al and Ti 1.5 eV too high. So a change in the barrier for electrons between insulators was no better than predicting none.", "caveats": ["By our own rule, a cell is partly crystallised if its cations' strongest Bragg peak is over half a perfect crystal's. Glassy ones have 0.15 to 0.4 of it, and some lie between.", "The hybrid's gaps of these glasses can miss those of real films by about 2 eV either way. Silica's is 9.9 eV against a measured 8.9 (Afanas'ev and Stesmans, 2000), and MgO's barriers on GaN are 2.3 eV for holes and 0.1 for electrons, against a measured 1.2 and 2.8 (Supardan and colleagues, 2019)."], "against_photoemission": "This very pair wasn't compared. In the check's Al₂O₃ on GaN, the insulator's conduction edge over the channel's valence edge is 0.13 eV above the median of 3 series of measurements (whose values span 0.8 eV), and the barrier for holes is within 0.1 eV of the median of 2 series of measurements (whose values span 0.8 eV). In the check's Al₀.₆₄Ti₀.₃₆O₁.₆₈ on GaN, the insulator's conduction edge over the channel's valence edge is 1.55 eV above one group's measured value, and the barrier for holes is 0.66 eV above one group's measured value. In the check's La₂O₃ on GaN, the barrier for holes is 0.97 eV below one group's measured value. This design may miss by another amount.", "quench_ps": 13.8, "partly_crystallised": false, "strongest_bragg_peak_of_the_cations": 0.176, "barriers_ev": {"electrons": 2.072, "holes": 0.926}, "r2scan_gap_at_one_k_point_ev": 2.19, "largest_force_left_ev_angstrom": 0.087, "structure_from_learned_potential": {"lattice_angstrom": [[9.567, 5.524, 0.0], [-9.567, 5.524, 0.0], [0.0, 0.0, 46.714]], "sites_fractional": [["Ga", 0.0009, 0.4962, 0.5967], ["Ga", 0.1678, 0.829, 0.5981], ["Ga", 0.9946, 0.9867, 0.5998], ["Ga", 0.1675, 0.3333, 0.5959], ["Ga", 0.337, 0.6663, 0.5995], ["Ga", 0.3328, 0.1658, 0.5967], ["Ga", 0.5031, 0.4992, 0.6019], ["Ga", 0.6655, 0.8273, 0.6079], ["Ga", 0.496, 0.9984, 0.6032], ["Ga", 0.6679, 0.3305, 0.6009], ["Ga", 0.834, 0.6596, 0.5997], ["Ga", 0.8326, 0.1603, 0.6006], ["N", 0.1686, 0.6643, 0.5856], ["N", 0.3338, 0.9978, 0.5863], ["N", 0.1607, 0.1601, 0.5863], ["N", 0.338, 0.5002, 0.5857], ["N", 0.504, 0.8359, 0.5893], ["N", 0.5029, 0.3321, 0.5866], ["N", 0.669, 0.6655, 0.5888], ["N", 0.8291, 0.9907, 0.5882], ["N", 0.6638, 0.161, 0.5881], ["N", 0.8329, 0.495, 0.5857], ["N", 0.9995, 0.8253, 0.5857], ["N", 0.9974, 0.3274, 0.5854], ["Ga", 0.1675, 0.6667, 0.5441], ["Ga", 0.3345, 0.9995, 0.5445], ["Ga", 0.1651, 0.165, 0.5442], ["Ga", 0.3352, 0.5011, 0.5443], ["Ga", 0.5023, 0.8348, 0.5464], ["Ga", 0.5016, 0.3346, 0.5448], ["Ga", 0.6668, 0.6677, 0.5462], ["Ga", 0.8315, 0.9975, 0.546], ["Ga", 0.6658, 0.1657, 0.5457], ["Ga", 0.8325, 0.4995, 0.5443], ["Ga", 0.9996, 0.8322, 0.5443], ["Ga", 0.9987, 0.3318, 0.5439], ["N", 0.0, 0.5, 0.5313], ["N", 0.1667, 0.8333, 0.5313], ["N", 0.0, 0.0, 0.5313], ["N", 0.1667, 0.3333, 0.5313], ["N", 0.3333, 0.6667, 0.5313], ["N", 0.3333, 0.1667, 0.5313], ["N", 0.5, 0.5, 0.5313], ["N", 0.6667, 0.8333, 0.5313], ["N", 0.5, 0.0, 0.5313], ["N", 0.6667, 0.3333, 0.5313], ["N", 0.8333, 0.6667, 0.5313], ["N", 0.8333, 0.1667, 0.5313], ["Ga", 0.0, 0.5, 0.4894], ["Ga", 0.1667, 0.8333, 0.4894], ["Ga", 0.0, 0.0, 0.4894], ["Ga", 0.1667, 0.3333, 0.4894], ["Ga", 0.3333, 0.6667, 0.4894], ["Ga", 0.3333, 0.1667, 0.4894], ["Ga", 0.5, 0.5, 0.4894], ["Ga", 0.6667, 0.8333, 0.4894], ["Ga", 0.5, 0.0, 0.4894], ["Ga", 0.6667, 0.3333, 0.4894], ["Ga", 0.8333, 0.6667, 0.4894], ["Ga", 0.8333, 0.1667, 0.4894], ["N", 0.1667, 0.6667, 0.4757], ["N", 0.3333, 1.0, 0.4757], ["N", 0.1667, 0.1667, 0.4757], ["N", 0.3333, 0.5, 0.4757], ["N", 0.5, 0.8333, 0.4757], ["N", 0.5, 0.3333, 0.4757], ["N", 0.6667, 0.6667, 0.4757], ["N", 0.8333, 1.0, 0.4757], ["N", 0.6667, 0.1667, 0.4757], ["N", 0.8333, 0.5, 0.4757], ["N", 0.0, 0.8333, 0.4757], ["N", 1.0, 0.3333, 0.4757], ["Ga", 0.1667, 0.6667, 0.4338], ["Ga", 0.3333, 1.0, 0.4338], ["Ga", 0.1667, 0.1667, 0.4338], ["Ga", 0.3333, 0.5, 0.4338], ["Ga", 0.5, 0.8333, 0.4338], ["Ga", 0.5, 0.3333, 0.4338], ["Ga", 0.6667, 0.6667, 0.4338], ["Ga", 0.8333, 1.0, 0.4338], ["Ga", 0.6667, 0.1667, 0.4338], ["Ga", 0.8333, 0.5, 0.4338], ["Ga", 0.0, 0.8333, 0.4338], ["Ga", 1.0, 0.3333, 0.4338], ["N", 0.0, 0.5, 0.4201], ["N", 0.1667, 0.8333, 0.4201], ["N", 0.0, 0.0, 0.4201], ["N", 0.1667, 0.3333, 0.4201], ["N", 0.3333, 0.6667, 0.4201], ["N", 0.3333, 0.1667, 0.4201], ["N", 0.5, 0.5, 0.4201], ["N", 0.6667, 0.8333, 0.4201], ["N", 0.5, 0.0, 0.4201], ["N", 0.6667, 0.3333, 0.4201], ["N", 0.8333, 0.6667, 0.4201], ["N", 0.8333, 0.1667, 0.4201], ["Ga", 0.0, 0.5, 0.3782], ["Ga", 0.1667, 0.8333, 0.3782], ["Ga", 0.0, 0.0, 0.3782], ["Ga", 0.1667, 0.3333, 0.3782], ["Ga", 0.3333, 0.6667, 0.3782], ["Ga", 0.3333, 0.1667, 0.3782], ["Ga", 0.5, 0.5, 0.3782], ["Ga", 0.6667, 0.8333, 0.3782], ["Ga", 0.5, 0.0, 0.3782], ["Ga", 0.6667, 0.3333, 0.3782], ["Ga", 0.8333, 0.6667, 0.3782], ["Ga", 0.8333, 0.1667, 0.3782], ["N", 0.1667, 0.6667, 0.3645], ["N", 0.3333, 1.0, 0.3645], ["N", 0.1667, 0.1667, 0.3645], ["N", 0.3333, 0.5, 0.3645], ["N", 0.5, 0.8333, 0.3645], ["N", 0.5, 0.3333, 0.3645], ["N", 0.6667, 0.6667, 0.3645], ["N", 0.8333, 1.0, 0.3645], ["N", 0.6667, 0.1667, 0.3645], ["N", 0.8333, 0.5, 0.3645], ["N", 0.0, 0.8333, 0.3645], ["N", 1.0, 0.3333, 0.3645], ["H", 0.3333, 1.0, 0.3427], ["H", 0.1667, 0.1667, 0.3427], ["H", 0.3333, 0.5, 0.3427], ["H", 0.5, 0.8333, 0.3427], ["H", 0.6667, 0.6667, 0.3427], ["H", 0.6667, 0.1667, 0.3427], ["H", 0.8333, 0.5, 0.3427], ["H", 0.0, 0.8333, 0.3427], ["H", 1.0, 0.3333, 0.3427], ["Ga", 0.0021, 0.5042, 0.0012], ["Ga", 0.1693, 0.832, 0.9996], ["Ga", 0.0021, 0.0035, 0.0003], ["Ga", 0.1719, 0.3389, 0.0009], ["Ga", 0.334, 0.6684, 0.9982], ["Ga", 0.338, 0.1714, 0.0008], ["Ga", 0.5079, 0.5071, 0.0001], ["Ga", 0.6722, 0.8347, 0.9996], ["Ga", 0.5056, 0.0019, 0.9979], ["Ga", 0.6689, 0.3367, 0.002], ["Ga", 0.8369, 0.6683, 0.0041], ["Ga", 0.8362, 0.1704, 1.0], ["N", 0.17, 0.6677, 0.0143], ["N", 0.3375, 0.0022, 0.0124], ["N", 0.1681, 0.1685, 0.0135], ["N", 0.3382, 0.5058, 0.0136], ["N", 0.5036, 0.8341, 0.0119], ["N", 0.5028, 0.3373, 0.0145], ["N", 0.6708, 0.6708, 0.0149], ["N", 0.8355, 0.0029, 0.0137], ["N", 0.6688, 0.168, 0.0135], ["N", 0.8366, 0.5019, 0.0156], ["N", 0.0056, 0.8388, 0.0137], ["N", 0.0036, 0.3371, 0.0133], ["Ga", 0.1677, 0.6669, 0.0557], ["Ga", 0.3343, 0.0002, 0.0549], ["Ga", 0.1668, 0.1668, 0.0556], ["Ga", 0.3343, 0.5015, 0.0554], ["Ga", 0.5002, 0.8332, 0.0547], ["Ga", 0.5003, 0.3341, 0.056], ["Ga", 0.6663, 0.6671, 0.0563], ["Ga", 0.8334, 0.0001, 0.0556], ["Ga", 0.6665, 0.1661, 0.0554], ["Ga", 0.8339, 0.4998, 0.0568], ["Ga", 0.0018, 0.8349, 0.0559], ["Ga", 0.0005, 0.3338, 0.0556], ["N", 0.0, 0.5, 0.0693], ["N", 0.1667, 0.8333, 0.0693], ["N", 0.0, 0.0, 0.0693], ["N", 0.1667, 0.3333, 0.0693], ["N", 0.3333, 0.6667, 0.0693], ["N", 0.3333, 0.1667, 0.0693], ["N", 0.5, 0.5, 0.0693], ["N", 0.6667, 0.8333, 0.0693], ["N", 0.5, 0.0, 0.0693], ["N", 0.6667, 0.3333, 0.0693], ["N", 0.8333, 0.6667, 0.0693], ["N", 0.8333, 0.1667, 0.0693], ["Ga", 0.0, 0.5, 0.1112], ["Ga", 0.1667, 0.8333, 0.1112], ["Ga", 0.0, 0.0, 0.1112], ["Ga", 0.1667, 0.3333, 0.1112], ["Ga", 0.3333, 0.6667, 0.1112], ["Ga", 0.3333, 0.1667, 0.1112], ["Ga", 0.5, 0.5, 0.1112], ["Ga", 0.6667, 0.8333, 0.1112], ["Ga", 0.5, 0.0, 0.1112], ["Ga", 0.6667, 0.3333, 0.1112], ["Ga", 0.8333, 0.6667, 0.1112], ["Ga", 0.8333, 0.1667, 0.1112], ["N", 0.1667, 0.6667, 0.1249], ["N", 0.3333, 1.0, 0.1249], ["N", 0.1667, 0.1667, 0.1249], ["N", 0.3333, 0.5, 0.1249], ["N", 0.5, 0.8333, 0.1249], ["N", 0.5, 0.3333, 0.1249], ["N", 0.6667, 0.6667, 0.1249], ["N", 0.8333, 1.0, 0.1249], ["N", 0.6667, 0.1667, 0.1249], ["N", 0.8333, 0.5, 0.1249], ["N", 0.0, 0.8333, 0.1249], ["N", 1.0, 0.3333, 0.1249], ["Ga", 0.1667, 0.6667, 0.1668], ["Ga", 0.3333, 1.0, 0.1668], ["Ga", 0.1667, 0.1667, 0.1668], ["Ga", 0.3333, 0.5, 0.1668], ["Ga", 0.5, 0.8333, 0.1668], ["Ga", 0.5, 0.3333, 0.1668], ["Ga", 0.6667, 0.6667, 0.1668], ["Ga", 0.8333, 1.0, 0.1668], ["Ga", 0.6667, 0.1667, 0.1668], ["Ga", 0.8333, 0.5, 0.1668], ["Ga", 0.0, 0.8333, 0.1668], ["Ga", 1.0, 0.3333, 0.1668], ["N", 0.0, 0.5, 0.1805], ["N", 0.1667, 0.8333, 0.1805], ["N", 0.0, 0.0, 0.1805], ["N", 0.1667, 0.3333, 0.1805], ["N", 0.3333, 0.6667, 0.1805], ["N", 0.3333, 0.1667, 0.1805], ["N", 0.5, 0.5, 0.1805], ["N", 0.6667, 0.8333, 0.1805], ["N", 0.5, 0.0, 0.1805], ["N", 0.6667, 0.3333, 0.1805], ["N", 0.8333, 0.6667, 0.1805], ["N", 0.8333, 0.1667, 0.1805], ["Ga", 0.0, 0.5, 0.2224], ["Ga", 0.1667, 0.8333, 0.2224], ["Ga", 0.0, 0.0, 0.2224], ["Ga", 0.1667, 0.3333, 0.2224], ["Ga", 0.3333, 0.6667, 0.2224], ["Ga", 0.3333, 0.1667, 0.2224], ["Ga", 0.5, 0.5, 0.2224], ["Ga", 0.6667, 0.8333, 0.2224], ["Ga", 0.5, 0.0, 0.2224], ["Ga", 0.6667, 0.3333, 0.2224], ["Ga", 0.8333, 0.6667, 0.2224], ["Ga", 0.8333, 0.1667, 0.2224], ["N", 0.1667, 0.6667, 0.2361], ["N", 0.3333, 1.0, 0.2361], ["N", 0.1667, 0.1667, 0.2361], ["N", 0.3333, 0.5, 0.2361], ["N", 0.5, 0.8333, 0.2361], ["N", 0.5, 0.3333, 0.2361], ["N", 0.6667, 0.6667, 0.2361], ["N", 0.8333, 1.0, 0.2361], ["N", 0.6667, 0.1667, 0.2361], ["N", 0.8333, 0.5, 0.2361], ["N", 0.0, 0.8333, 0.2361], ["N", 1.0, 0.3333, 0.2361], ["H", 0.3333, 1.0, 0.2579], ["H", 0.1667, 0.1667, 0.2579], ["H", 0.3333, 0.5, 0.2579], ["H", 0.5, 0.8333, 0.2579], ["H", 0.6667, 0.6667, 0.2579], ["H", 0.6667, 0.1667, 0.2579], ["H", 0.8333, 0.5, 0.2579], ["H", 0.0, 0.8333, 0.2579], ["H", 1.0, 0.3333, 0.2579], ["La", 0.4503, 0.6367, 0.8414], ["Al", 0.1543, 0.6495, 0.9425], ["O", 0.2829, 0.4639, 0.7478], ["O", 0.4631, 0.0128, 0.6444], ["O", 0.7078, 0.3467, 0.6397], ["O", 0.7907, 0.0108, 0.9104], ["La", 0.9959, 0.4979, 0.8786], ["O", 0.9717, 0.9861, 0.9591], ["O", 0.2094, 0.6073, 0.8461], ["O", 0.4872, 0.0937, 0.7912], ["O", 0.4851, 0.4687, 0.6404], ["O", 0.3257, 0.085, 0.8422], ["La", 0.7948, 0.8516, 0.8701], ["Al", 0.8358, 0.519, 0.9487], ["La", 0.3244, 0.0065, 0.9325], ["O", 0.8143, 0.2585, 0.8868], ["O", 0.0394, 0.0167, 0.848], ["O", 0.1325, 0.8499, 0.8116], ["Al", 0.3308, 0.3276, 0.65], ["Al", 0.7039, 0.8328, 0.7832], ["O", 0.2027, 0.3441, 0.9617], ["Al", 0.0831, 0.9327, 0.7088], ["O", 0.4109, 0.3888, 0.8479], ["La", 0.5189, 0.8018, 0.9271], ["O", 0.8523, 0.888, 0.8039], ["O", 0.2415, 0.6842, 0.786], ["Al", 0.9086, 0.0854, 0.9398], ["La", 0.8176, 0.0516, 0.7335], ["Al", 0.8614, 0.488, 0.6534], ["O", 0.6544, 0.9609, 0.6953], ["La", 0.7768, 0.4377, 0.7392], ["O", 0.3224, 0.3739, 0.9138], ["Al", 0.1803, 0.1383, 0.7616], ["O", 0.259, 0.2795, 0.6834], ["O", 0.5515, 0.6869, 0.7964], ["O", 0.6997, 0.6404, 0.8465], ["O", 0.9195, 0.2298, 0.6965], ["O", 0.1068, 0.3967, 0.7978], ["O", 0.1353, 0.9747, 0.7449], ["La", 0.4225, 0.7872, 0.6815], ["O", 0.1718, 0.8137, 0.9607], ["O", 0.2329, 0.0013, 0.6868], ["O", 0.8122, 0.4875, 0.912], ["O", 0.715, 0.8036, 0.7457], ["Al", 0.1134, 0.3791, 0.7605], ["O", 0.3142, 0.166, 0.6367], ["O", 0.0543, 0.2744, 0.8613], ["O", 0.9572, 0.5117, 0.8218], ["O", 0.5087, 0.5065, 0.9611], ["O", 0.4837, 0.6466, 0.7049], ["Al", 0.0322, 0.8015, 0.8981], ["Al", 0.9056, 0.1664, 0.884], ["O", 0.8475, 0.1732, 0.9606], ["Al", 0.167, 0.3723, 0.9263], ["O", 0.3112, 0.6525, 0.6384], ["O", 0.1709, 0.9756, 0.8959], ["Al", 0.1596, 0.0073, 0.8251], ["La", 0.4554, 0.2864, 0.807], ["La", 0.2741, 0.8429, 0.8592], ["O", 0.1377, 0.505, 0.9176], ["O", 0.3644, 0.8323, 0.7297], ["La", 0.8822, 0.6941, 0.8166], ["La", 0.4287, 0.6939, 0.7541], ["O", 0.9753, 0.7707, 0.6905], ["Al", 0.3672, 0.3553, 0.9493], ["O", 0.8688, 0.4373, 0.689], ["La", 0.2874, 0.9038, 0.7688], ["O", 0.8416, 0.1559, 0.6396], ["Al", 0.786, 0.3794, 0.8142], ["Al", 0.0085, 0.8079, 0.654], ["O", 0.133, 0.7247, 0.9092], ["Al", 0.6477, 0.12, 0.7789], ["La", 0.0192, 0.1379, 0.6664], ["O", 0.8392, 0.6673, 0.9638], ["O", 0.3488, 0.196, 0.9611], ["La", 0.6085, 0.0969, 0.8544], ["O", 0.9561, 0.9869, 0.7041], ["O", 0.7001, 0.3639, 0.9633], ["O", 0.9941, 0.5306, 0.9614], ["O", 0.6471, 0.8031, 0.6464], ["O", 0.0051, 0.4267, 0.7408], ["O", 0.1635, 0.5099, 0.6865], ["Al", 0.0057, 0.411, 0.7036], ["O", 0.0339, 0.2052, 0.9148], ["O", 0.4728, 0.867, 0.8411], ["La", 0.4125, 0.4026, 0.7182], ["O", 0.3157, 0.6736, 0.9583], ["O", 0.7982, 0.0536, 0.8542], ["O", 0.4632, 0.9535, 0.8984], ["O", 0.6541, 0.5082, 0.7131], ["O", 0.6965, 0.8248, 0.9596], ["O", 0.9847, 0.7189, 0.8644], ["La", 0.6974, 0.1642, 0.6724], ["La", 0.2312, 0.202, 0.8761], ["O", 0.8834, 0.7974, 0.9126], ["O", 0.0556, 0.1949, 0.757], ["O", 0.9818, 0.9408, 0.639], ["O", 0.1848, 0.3537, 0.6364], ["O", 0.3623, 0.2487, 0.7568], ["O", 0.7737, 0.2197, 0.8058], ["O", 0.0101, 0.4901, 0.6369], ["O", 0.6677, 0.9722, 0.7773], ["O", 0.5069, 0.2352, 0.9021], ["O", 0.1724, 0.8509, 0.6382], ["Al", 0.8422, 0.8113, 0.948], ["O", 0.7295, 0.4563, 0.7881], ["La", 0.606, 0.4537, 0.8822], ["La", 0.6776, 0.2046, 0.9283], ["Al", 0.167, 0.5005, 0.6501], ["O", 0.1848, 0.1313, 0.7992], ["O", 0.5604, 0.7059, 0.8871], ["La", 0.7157, 0.7401, 0.6923], ["La", 0.969, 0.1546, 0.8168], ["Al", 0.1326, 0.5569, 0.8113], ["O", 0.8732, 0.6458, 0.6397], ["Al", 0.3047, 0.0151, 0.6535], ["O", 0.5181, 0.0055, 0.9583], ["O", 0.6964, 0.2002, 0.7447], ["O", 0.6622, 0.339, 0.8419]]}, "structure_after_r2scan": {"lattice_angstrom": [[9.567, 5.524, 0.0], [-9.567, 5.524, 0.0], [0.0, 0.0, 46.714]], "sites_fractional": [["Ga", 0.9999, 0.4975, 0.597], ["Ga", 0.1666, 0.8298, 0.5983], ["Ga", 0.9942, 0.9884, 0.6001], ["Ga", 0.1667, 0.3347, 0.5962], ["Ga", 0.3363, 0.6673, 0.6], ["Ga", 0.3324, 0.1672, 0.597], ["Ga", 0.5022, 0.5001, 0.6021], ["Ga", 0.6648, 0.8283, 0.6082], ["Ga", 0.4948, 0.9994, 0.6034], ["Ga", 0.6675, 0.3322, 0.6009], ["Ga", 0.8334, 0.6612, 0.5999], ["Ga", 0.8321, 0.1614, 0.6006], ["N", 0.1679, 0.6653, 0.5856], ["N", 0.3328, 0.999, 0.5864], ["N", 0.1605, 0.1619, 0.5863], ["N", 0.3374, 0.5015, 0.5857], ["N", 0.5029, 0.8369, 0.5893], ["N", 0.5024, 0.3331, 0.5865], ["N", 0.6682, 0.6662, 0.5888], ["N", 0.829, 0.9919, 0.5881], ["N", 0.663, 0.1622, 0.5881], ["N", 0.8326, 0.4967, 0.5857], ["N", 0.9988, 0.8268, 0.5857], ["N", 0.9971, 0.3292, 0.5854], ["Ga", 0.1675, 0.6668, 0.5443], ["Ga", 0.3344, 0.9997, 0.5447], ["Ga", 0.1649, 0.1652, 0.5444], ["Ga", 0.3353, 0.5013, 0.5446], ["Ga", 0.5021, 0.835, 0.5467], ["Ga", 0.5015, 0.3348, 0.545], ["Ga", 0.6666, 0.6677, 0.5464], ["Ga", 0.8314, 0.9976, 0.5462], ["Ga", 0.6656, 0.1657, 0.5459], ["Ga", 0.8326, 0.4998, 0.5444], ["Ga", 0.9994, 0.8323, 0.5444], ["Ga", 0.9987, 0.3321, 0.5441], ["N", 0.0, 0.5, 0.5313], ["N", 0.1667, 0.8333, 0.5313], ["N", 0.0, 0.0, 0.5313], ["N", 0.1667, 0.3333, 0.5313], ["N", 0.3333, 0.6667, 0.5313], ["N", 0.3333, 0.1667, 0.5313], ["N", 0.5, 0.5, 0.5313], ["N", 0.6667, 0.8333, 0.5313], ["N", 0.5, 0.0, 0.5313], ["N", 0.6667, 0.3333, 0.5313], ["N", 0.8333, 0.6667, 0.5313], ["N", 0.8333, 0.1667, 0.5313], ["Ga", 0.0, 0.5, 0.4894], ["Ga", 0.1667, 0.8333, 0.4894], ["Ga", 0.0, 0.0, 0.4894], ["Ga", 0.1667, 0.3333, 0.4894], ["Ga", 0.3333, 0.6667, 0.4894], ["Ga", 0.3333, 0.1667, 0.4894], ["Ga", 0.5, 0.5, 0.4894], ["Ga", 0.6667, 0.8333, 0.4894], ["Ga", 0.5, 0.0, 0.4894], ["Ga", 0.6667, 0.3333, 0.4894], ["Ga", 0.8333, 0.6667, 0.4894], ["Ga", 0.8333, 0.1667, 0.4894], ["N", 0.1667, 0.6667, 0.4757], ["N", 0.3333, 1.0, 0.4757], ["N", 0.1667, 0.1667, 0.4757], ["N", 0.3333, 0.5, 0.4757], ["N", 0.5, 0.8333, 0.4757], ["N", 0.5, 0.3333, 0.4757], ["N", 0.6667, 0.6667, 0.4757], ["N", 0.8333, 1.0, 0.4757], ["N", 0.6667, 0.1667, 0.4757], ["N", 0.8333, 0.5, 0.4757], ["N", 0.0, 0.8333, 0.4757], ["N", 1.0, 0.3333, 0.4757], ["Ga", 0.1667, 0.6667, 0.4338], ["Ga", 0.3333, 1.0, 0.4338], ["Ga", 0.1667, 0.1667, 0.4338], ["Ga", 0.3333, 0.5, 0.4338], ["Ga", 0.5, 0.8333, 0.4338], ["Ga", 0.5, 0.3333, 0.4338], ["Ga", 0.6667, 0.6667, 0.4338], ["Ga", 0.8333, 1.0, 0.4338], ["Ga", 0.6667, 0.1667, 0.4338], ["Ga", 0.8333, 0.5, 0.4338], ["Ga", 0.0, 0.8333, 0.4338], ["Ga", 1.0, 0.3333, 0.4338], ["N", 0.0, 0.5, 0.4201], ["N", 0.1667, 0.8333, 0.4201], ["N", 0.0, 0.0, 0.4201], ["N", 0.1667, 0.3333, 0.4201], ["N", 0.3333, 0.6667, 0.4201], ["N", 0.3333, 0.1667, 0.4201], ["N", 0.5, 0.5, 0.4201], ["N", 0.6667, 0.8333, 0.4201], ["N", 0.5, 0.0, 0.4201], ["N", 0.6667, 0.3333, 0.4201], ["N", 0.8333, 0.6667, 0.4201], ["N", 0.8333, 0.1667, 0.4201], ["Ga", 0.0, 0.5, 0.3782], ["Ga", 0.1667, 0.8333, 0.3782], ["Ga", 0.0, 0.0, 0.3782], ["Ga", 0.1667, 0.3333, 0.3782], ["Ga", 0.3333, 0.6667, 0.3782], ["Ga", 0.3333, 0.1667, 0.3782], ["Ga", 0.5, 0.5, 0.3782], ["Ga", 0.6667, 0.8333, 0.3782], ["Ga", 0.5, 0.0, 0.3782], ["Ga", 0.6667, 0.3333, 0.3782], ["Ga", 0.8333, 0.6667, 0.3782], ["Ga", 0.8333, 0.1667, 0.3782], ["N", 0.1667, 0.6667, 0.3645], ["N", 0.3333, 1.0, 0.3645], ["N", 0.1667, 0.1667, 0.3645], ["N", 0.3333, 0.5, 0.3645], ["N", 0.5, 0.8333, 0.3645], ["N", 0.5, 0.3333, 0.3645], ["N", 0.6667, 0.6667, 0.3645], ["N", 0.8333, 1.0, 0.3645], ["N", 0.6667, 0.1667, 0.3645], ["N", 0.8333, 0.5, 0.3645], ["N", 0.0, 0.8333, 0.3645], ["N", 1.0, 0.3333, 0.3645], ["H", 0.3333, 1.0, 0.3427], ["H", 0.1667, 0.1667, 0.3427], ["H", 0.3333, 0.5, 0.3427], ["H", 0.5, 0.8333, 0.3427], ["H", 0.6667, 0.6667, 0.3427], ["H", 0.6667, 0.1667, 0.3427], ["H", 0.8333, 0.5, 0.3427], ["H", 0.0, 0.8333, 0.3427], ["H", 1.0, 0.3333, 0.3427], ["Ga", 0.0009, 0.5046, 0.0011], ["Ga", 0.1683, 0.8322, 0.9994], ["Ga", 0.0, 0.0034, 0.0001], ["Ga", 0.1705, 0.3388, 0.0007], ["Ga", 0.3323, 0.6684, 0.998], ["Ga", 0.3363, 0.1706, 0.0008], ["Ga", 0.506, 0.5059, 1.0], ["Ga", 0.6695, 0.8341, 0.9998], ["Ga", 0.5036, 0.0021, 0.9978], ["Ga", 0.6679, 0.337, 0.0024], ["Ga", 0.8354, 0.6684, 0.0042], ["Ga", 0.8347, 0.1701, 0.0001], ["N", 0.1688, 0.6679, 0.0144], ["N", 0.336, 0.0021, 0.0127], ["N", 0.1664, 0.1684, 0.0135], ["N", 0.3369, 0.5057, 0.0136], ["N", 0.5017, 0.8341, 0.0121], ["N", 0.5014, 0.3366, 0.0148], ["N", 0.669, 0.6701, 0.015], ["N", 0.8339, 0.0024, 0.0139], ["N", 0.6677, 0.1681, 0.0137], ["N", 0.8362, 0.5028, 0.0158], ["N", 0.0044, 0.8391, 0.0138], ["N", 0.0026, 0.3376, 0.0133], ["Ga", 0.1676, 0.6669, 0.0555], ["Ga", 0.3342, 0.0002, 0.0548], ["Ga", 0.1665, 0.1668, 0.0554], ["Ga", 0.3341, 0.5016, 0.0551], ["Ga", 0.4998, 0.8332, 0.0545], ["Ga", 0.5, 0.334, 0.0559], ["Ga", 0.6659, 0.6669, 0.0561], ["Ga", 0.8331, 0.0001, 0.0555], ["Ga", 0.6663, 0.166, 0.0553], ["Ga", 0.8339, 0.5, 0.0567], ["Ga", 0.0018, 0.8351, 0.0556], ["Ga", 0.0004, 0.334, 0.0554], ["N", 0.0, 0.5, 0.0693], ["N", 0.1667, 0.8333, 0.0693], ["N", 0.0, 0.0, 0.0693], ["N", 0.1667, 0.3333, 0.0693], ["N", 0.3333, 0.6667, 0.0693], ["N", 0.3333, 0.1667, 0.0693], ["N", 0.5, 0.5, 0.0693], ["N", 0.6667, 0.8333, 0.0693], ["N", 0.5, 0.0, 0.0693], ["N", 0.6667, 0.3333, 0.0693], ["N", 0.8333, 0.6667, 0.0693], ["N", 0.8333, 0.1667, 0.0693], ["Ga", 0.0, 0.5, 0.1112], ["Ga", 0.1667, 0.8333, 0.1112], ["Ga", 0.0, 0.0, 0.1112], ["Ga", 0.1667, 0.3333, 0.1112], ["Ga", 0.3333, 0.6667, 0.1112], ["Ga", 0.3333, 0.1667, 0.1112], ["Ga", 0.5, 0.5, 0.1112], ["Ga", 0.6667, 0.8333, 0.1112], ["Ga", 0.5, 0.0, 0.1112], ["Ga", 0.6667, 0.3333, 0.1112], ["Ga", 0.8333, 0.6667, 0.1112], ["Ga", 0.8333, 0.1667, 0.1112], ["N", 0.1667, 0.6667, 0.1249], ["N", 0.3333, 1.0, 0.1249], ["N", 0.1667, 0.1667, 0.1249], ["N", 0.3333, 0.5, 0.1249], ["N", 0.5, 0.8333, 0.1249], ["N", 0.5, 0.3333, 0.1249], ["N", 0.6667, 0.6667, 0.1249], ["N", 0.8333, 1.0, 0.1249], ["N", 0.6667, 0.1667, 0.1249], ["N", 0.8333, 0.5, 0.1249], ["N", 0.0, 0.8333, 0.1249], ["N", 1.0, 0.3333, 0.1249], ["Ga", 0.1667, 0.6667, 0.1668], ["Ga", 0.3333, 1.0, 0.1668], ["Ga", 0.1667, 0.1667, 0.1668], ["Ga", 0.3333, 0.5, 0.1668], ["Ga", 0.5, 0.8333, 0.1668], ["Ga", 0.5, 0.3333, 0.1668], ["Ga", 0.6667, 0.6667, 0.1668], ["Ga", 0.8333, 1.0, 0.1668], ["Ga", 0.6667, 0.1667, 0.1668], ["Ga", 0.8333, 0.5, 0.1668], ["Ga", 0.0, 0.8333, 0.1668], ["Ga", 1.0, 0.3333, 0.1668], ["N", 0.0, 0.5, 0.1805], ["N", 0.1667, 0.8333, 0.1805], ["N", 0.0, 0.0, 0.1805], ["N", 0.1667, 0.3333, 0.1805], ["N", 0.3333, 0.6667, 0.1805], ["N", 0.3333, 0.1667, 0.1805], ["N", 0.5, 0.5, 0.1805], ["N", 0.6667, 0.8333, 0.1805], ["N", 0.5, 0.0, 0.1805], ["N", 0.6667, 0.3333, 0.1805], ["N", 0.8333, 0.6667, 0.1805], ["N", 0.8333, 0.1667, 0.1805], ["Ga", 0.0, 0.5, 0.2224], ["Ga", 0.1667, 0.8333, 0.2224], ["Ga", 0.0, 0.0, 0.2224], ["Ga", 0.1667, 0.3333, 0.2224], ["Ga", 0.3333, 0.6667, 0.2224], ["Ga", 0.3333, 0.1667, 0.2224], ["Ga", 0.5, 0.5, 0.2224], ["Ga", 0.6667, 0.8333, 0.2224], ["Ga", 0.5, 0.0, 0.2224], ["Ga", 0.6667, 0.3333, 0.2224], ["Ga", 0.8333, 0.6667, 0.2224], ["Ga", 0.8333, 0.1667, 0.2224], ["N", 0.1667, 0.6667, 0.2361], ["N", 0.3333, 1.0, 0.2361], ["N", 0.1667, 0.1667, 0.2361], ["N", 0.3333, 0.5, 0.2361], ["N", 0.5, 0.8333, 0.2361], ["N", 0.5, 0.3333, 0.2361], ["N", 0.6667, 0.6667, 0.2361], ["N", 0.8333, 1.0, 0.2361], ["N", 0.6667, 0.1667, 0.2361], ["N", 0.8333, 0.5, 0.2361], ["N", 0.0, 0.8333, 0.2361], ["N", 1.0, 0.3333, 0.2361], ["H", 0.3333, 1.0, 0.2579], ["H", 0.1667, 0.1667, 0.2579], ["H", 0.3333, 0.5, 0.2579], ["H", 0.5, 0.8333, 0.2579], ["H", 0.6667, 0.6667, 0.2579], ["H", 0.6667, 0.1667, 0.2579], ["H", 0.8333, 0.5, 0.2579], ["H", 0.0, 0.8333, 0.2579], ["H", 1.0, 0.3333, 0.2579], ["La", 0.4425, 0.6351, 0.8412], ["Al", 0.1515, 0.6495, 0.9423], ["O", 0.2728, 0.4626, 0.7485], ["O", 0.46, 0.0146, 0.6442], ["O", 0.7059, 0.3517, 0.6396], ["O", 0.7856, 0.0093, 0.9108], ["La", 0.9883, 0.4951, 0.8786], ["O", 0.9656, 0.9852, 0.9593], ["O", 0.2006, 0.6032, 0.8458], ["O", 0.4769, 0.0891, 0.7915], ["O", 0.4814, 0.4696, 0.6404], ["O", 0.3127, 0.0818, 0.8419], ["La", 0.7866, 0.848, 0.8701], ["Al", 0.8334, 0.5208, 0.9487], ["La", 0.3193, 0.0054, 0.9309], ["O", 0.8078, 0.2571, 0.8872], ["O", 0.0271, 0.0113, 0.848], ["O", 0.1202, 0.8458, 0.8114], ["Al", 0.3275, 0.3288, 0.6502], ["Al", 0.6978, 0.8315, 0.7827], ["O", 0.1991, 0.3418, 0.9616], ["Al", 0.0763, 0.9335, 0.7086], ["O", 0.4008, 0.387, 0.8477], ["La", 0.5151, 0.8054, 0.9263], ["O", 0.8456, 0.8843, 0.8033], ["O", 0.2284, 0.6797, 0.786], ["Al", 0.9056, 0.0866, 0.9397], ["La", 0.8073, 0.0526, 0.7336], ["Al", 0.8596, 0.492, 0.6536], ["O", 0.6464, 0.9678, 0.695], ["La", 0.769, 0.4332, 0.7399], ["O", 0.3173, 0.3696, 0.9137], ["Al", 0.1693, 0.1369, 0.7615], ["O", 0.2564, 0.2803, 0.6836], ["O", 0.5453, 0.687, 0.796], ["O", 0.6878, 0.6376, 0.8465], ["O", 0.9139, 0.2326, 0.6967], ["O", 0.0928, 0.3916, 0.7979], ["O", 0.1252, 0.9737, 0.7449], ["La", 0.4188, 0.7902, 0.682], ["O", 0.1717, 0.8145, 0.9607], ["O", 0.2249, 0.0008, 0.6863], ["O", 0.8065, 0.4868, 0.9124], ["O", 0.709, 0.8055, 0.7452], ["Al", 0.1027, 0.3771, 0.7607], ["O", 0.3135, 0.1684, 0.6368], ["O", 0.0427, 0.2696, 0.8608], ["O", 0.9467, 0.5084, 0.8223], ["O", 0.5044, 0.5003, 0.9612], ["O", 0.4776, 0.6487, 0.7055], ["Al", 0.0231, 0.7984, 0.8981], ["Al", 0.8966, 0.1631, 0.8839], ["O", 0.8452, 0.1734, 0.961], ["Al", 0.1634, 0.3717, 0.9262], ["O", 0.3078, 0.6536, 0.6386], ["O", 0.1595, 0.9732, 0.896], ["Al", 0.1467, 0.0035, 0.8247], ["La", 0.4441, 0.2827, 0.807], ["La", 0.2616, 0.8389, 0.858], ["O", 0.1347, 0.505, 0.9176], ["O", 0.3563, 0.8314, 0.7299], ["La", 0.8709, 0.6899, 0.8166], ["La", 0.4191, 0.6927, 0.7547], ["O", 0.9717, 0.7708, 0.6907], ["Al", 0.3626, 0.3506, 0.949], ["O", 0.8653, 0.4418, 0.689], ["La", 0.2763, 0.9013, 0.7686], ["O", 0.8411, 0.159, 0.6393], ["Al", 0.7754, 0.3765, 0.8147], ["Al", 0.0075, 0.8116, 0.6544], ["O", 0.124, 0.7225, 0.9093], ["Al", 0.6382, 0.1168, 0.7796], ["La", 0.0151, 0.1404, 0.6672], ["O", 0.8364, 0.6684, 0.9641], ["O", 0.3441, 0.1921, 0.9613], ["La", 0.5977, 0.0943, 0.8546], ["O", 0.9478, 0.9855, 0.7039], ["O", 0.6999, 0.3664, 0.964], ["O", 0.9918, 0.5322, 0.9616], ["O", 0.6461, 0.8047, 0.6464], ["O", 0.9975, 0.4281, 0.741], ["O", 0.1588, 0.5099, 0.6868], ["Al", 0.0002, 0.4139, 0.7037], ["O", 0.0281, 0.2059, 0.9145], ["O", 0.4616, 0.8647, 0.8409], ["La", 0.4051, 0.405, 0.719], ["O", 0.3126, 0.6728, 0.9584], ["O", 0.7861, 0.0488, 0.8547], ["O", 0.4538, 0.9498, 0.8981], ["O", 0.6476, 0.5092, 0.7141], ["O", 0.6896, 0.8218, 0.9601], ["O", 0.9741, 0.7151, 0.8645], ["La", 0.6947, 0.1679, 0.6718], ["La", 0.2189, 0.2002, 0.875], ["O", 0.8747, 0.7942, 0.9129], ["O", 0.0444, 0.1931, 0.7569], ["O", 0.9826, 0.9451, 0.6392], ["O", 0.1822, 0.3557, 0.6365], ["O", 0.351, 0.2477, 0.757], ["O", 0.7618, 0.2162, 0.8068], ["O", 0.0075, 0.492, 0.6371], ["O", 0.6653, 0.9736, 0.7781], ["O", 0.5031, 0.2339, 0.9031], ["O", 0.1703, 0.8523, 0.6382], ["Al", 0.8354, 0.8104, 0.9481], ["O", 0.7188, 0.4519, 0.7883], ["La", 0.5965, 0.4516, 0.8825], ["La", 0.675, 0.2082, 0.9287], ["Al", 0.164, 0.5018, 0.6504], ["O", 0.1729, 0.1285, 0.7991], ["O", 0.5507, 0.7042, 0.8875], ["La", 0.7128, 0.7385, 0.6937], ["La", 0.9539, 0.148, 0.8163], ["Al", 0.1209, 0.552, 0.8114], ["O", 0.873, 0.6498, 0.6396], ["Al", 0.3012, 0.0165, 0.6535], ["O", 0.5147, 0.0067, 0.9585], ["O", 0.6885, 0.1978, 0.7456], ["O", 0.6531, 0.3381, 0.8425]]}, "definitions": "The barrier for holes is the channel's valence edge less the insulator's, and that for electrons is the insulator's conduction edge less the channel's. By our own rule, the glass's valence edge passes over one filled level for every 20 anions, which in oxides usually puts it 0.2 to 0.7 eV under the highest, and with nitrogen can put it further. Its conduction edge passes over up to as many empty levels that are spread over fewer than ten atoms.", "run_times": ["r²SCAN and HSE06 on the channel's crystal (4 atoms): 11 s on 16 vCPUs (Intel Xeon).", "melt, quench and vibrations of the glass with PET-MAD, 6 runs (105 atoms): 854 to 948 s each on 4 vCPUs (Intel Xeon).", "r²SCAN relaxation of the glass in the DFT code, 6 runs (105 atoms): 147 to 746 s each on 16 vCPUs (AMD EPYC, Intel Xeon).", "levels of the glass in the DFT code, once with HSE06 and twice with dielectric-dependent PBE0, 6 runs (105 atoms): 318 to 396 s each on 16 vCPUs (AMD EPYC, Intel Xeon).", "melt and quench of the insulator on the channel with PET-MAD, 10 runs (287 atoms): 740 to 1,982 s each on 16 vCPUs (AMD EPYC, Intel Xeon).", "r²SCAN relaxation of the stack in the DFT code, 10 runs (377 atoms): 359 to 1,280 s each on 16 vCPUs (AMD EPYC, Intel Xeon)."]}